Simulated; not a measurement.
{"formula": "MgCo3O(PO4)3", "space_group": "P-1", "property": "electric field gradients and quadrupole couplings", "method": {"name": "r²SCAN+U (U = 2.3 eV on Co)", "program": "dft", "known_error": "In our tests on 74 crystals, none a known magnet or with a U, 83 quadrupole couplings lay typically 10% from the measured ones, but small ones can be far off, and in four salts with nearly degenerate d orbitals Fe's Mössbauer splittings were mostly 1.6 to 3 times too large."}, "notes": ["The gradients are for atoms at rest. Vzz is the tensor's principal value of largest size. A coupling is the size of eQVzz/h, for the isotope's tabulated quadrupole moment Q (Stone, IAEA, INDC(NDS)-0833, 2021). A site's number counts its element's sites in the structure's order.", "The remaining notes are on the crystal's structure and ground state.", "In our tests on oxides, the gap in r²SCAN with a U missed measured ones by 0.5 eV on average, and was about as often too wide as too narrow.", "r²SCAN+U can choose the wrong magnetic order, or give one to a crystal that really has none.", "With a U, an order of the d orbitals can distort a crystal far more than it really does."], "caution": "Some of these results are doubtful; see the notes after them.", "structure": {"cell": {"a": 6.227, "b": 7.447, "c": 9.821, "alpha": 80.15, "beta": 85.13, "gamma": 89.53}, "sites": [["Mg", "2i", 0.239, 0.3685, 0.1743], ["Co", "1a", 0, 0, 0], ["Co", "1d", 0.5, 0, 0], ["Co", "2i", 0.2113, 0.7997, 0.5731], ["Co", "2i", 0.2572, 0.3483, 0.7926], ["P", "2i", 0.2427, 0.7293, 0.2413], ["P", "2i", 0.2573, 0.6794, 0.8861], ["P", "2i", 0.2634, 0.2137, 0.4998], ["O", "2i", 0.0534, 0.7961, 0.9084], ["O", "2i", 0.0541, 0.6235, 0.2012], ["O", "2i", 0.1121, 0.2738, 0.3823], ["O", "2i", 0.1671, 0.0347, 0.5901], ["O", "2i", 0.2178, 0.7636, 0.3877], ["O", "2i", 0.2391, 0.6307, 0.7402], ["O", "2i", 0.2431, 0.4877, 0.9729], ["O", "2i", 0.2613, 0.1186, 0.9076], ["O", "2i", 0.2658, 0.9128, 0.1384], ["O", "2i", 0.2709, 0.3521, 0.5972], ["O", "2i", 0.4302, 0.5998, 0.2148], ["O", "2i", 0.4713, 0.7747, 0.8933], ["O", "2i", 0.4796, 0.1816, 0.4273]], "relaxed_in": "r²SCAN+U (U = 2.3 eV on Co)", "starting_structure": "a calculated one from the Materials Project"}, "values": {"sites": {"Mg": {"Vzz_1e21_V_per_m2": -2.1, "asymmetry": 0.49, "isotope": "25Mg", "quadrupole_coupling_size_MHz": 10.1, "highest_NQR_line_MHz": 2.91}, "Co1": {"Vzz_1e21_V_per_m2": -11.1, "asymmetry": 0.57, "Vzz_axis": "at 84° to its shortest bond (to O)", "isotope": "59Co", "quadrupole_coupling_size_MHz": 113, "highest_NQR_line_MHz": 23.3}, "Co2": {"Vzz_1e21_V_per_m2": 9.95, "asymmetry": 0.62, "Vzz_axis": "at 52° to its shortest bond (to O)", "isotope": "59Co", "quadrupole_coupling_size_MHz": 101, "highest_NQR_line_MHz": 20.8}, "Co3": {"Vzz_1e21_V_per_m2": 20.7, "asymmetry": 0.05, "isotope": "59Co", "quadrupole_coupling_size_MHz": 211, "highest_NQR_line_MHz": 45.1}, "Co4": {"Vzz_1e21_V_per_m2": 17.9, "asymmetry": 0.24, "isotope": "59Co", "quadrupole_coupling_size_MHz": 182, "highest_NQR_line_MHz": 38.8}, "P1": {"Vzz_1e21_V_per_m2": -1.59, "asymmetry": 0.29}, "P2": {"Vzz_1e21_V_per_m2": 2.27, "asymmetry": 0.66}, "P3": {"Vzz_1e21_V_per_m2": 2.23, "asymmetry": 0.5}, "O1": {"Vzz_1e21_V_per_m2": 9.84, "asymmetry": 0.8, "isotope": "17O", "quadrupole_coupling_size_MHz": 6.09, "highest_NQR_line_MHz": 1.66}, "O2": {"Vzz_1e21_V_per_m2": 8.28, "asymmetry": 0.73, "isotope": "17O", "quadrupole_coupling_size_MHz": 5.13, "highest_NQR_line_MHz": 1.42}, "O3": {"Vzz_1e21_V_per_m2": 8.02, "asymmetry": 0.78, "isotope": "17O", "quadrupole_coupling_size_MHz": 4.97, "highest_NQR_line_MHz": 1.36}, "O4": {"Vzz_1e21_V_per_m2": 8.76, "asymmetry": 0.56, "isotope": "17O", "quadrupole_coupling_size_MHz": 5.43, "highest_NQR_line_MHz": 1.54}, "O5": {"Vzz_1e21_V_per_m2": 10.8, "asymmetry": 0.25, "isotope": "17O", "quadrupole_coupling_size_MHz": 6.66, "highest_NQR_line_MHz": 1.97}, "O6": {"Vzz_1e21_V_per_m2": -9.64, "asymmetry": 0.62, "isotope": "17O", "quadrupole_coupling_size_MHz": 5.97, "highest_NQR_line_MHz": 1.68}, "O7": {"Vzz_1e21_V_per_m2": 8.4, "asymmetry": 0.88, "isotope": "17O", "quadrupole_coupling_size_MHz": 5.2, "highest_NQR_line_MHz": 1.4}, "O8": {"Vzz_1e21_V_per_m2": -9.81, "asymmetry": 0.05, "isotope": "17O", "quadrupole_coupling_size_MHz": 6.07, "highest_NQR_line_MHz": 1.82}, "O9": {"Vzz_1e21_V_per_m2": 9.07, "asymmetry": 0.76, "isotope": "17O", "quadrupole_coupling_size_MHz": 5.61, "highest_NQR_line_MHz": 1.54}, "O10": {"Vzz_1e21_V_per_m2": 9.8, "asymmetry": 0.48, "isotope": "17O", "quadrupole_coupling_size_MHz": 6.07, "highest_NQR_line_MHz": 1.75}, "O11": {"Vzz_1e21_V_per_m2": 7.66, "asymmetry": 0.93, "isotope": "17O", "quadrupole_coupling_size_MHz": 4.74, "highest_NQR_line_MHz": 1.27}, "O12": {"Vzz_1e21_V_per_m2": 8.49, "asymmetry": 0.8, "isotope": "17O", "quadrupole_coupling_size_MHz": 5.25, "highest_NQR_line_MHz": 1.43}, "O13": {"Vzz_1e21_V_per_m2": 9.43, "asymmetry": 0.2, "isotope": "17O", "quadrupole_coupling_size_MHz": 5.84, "highest_NQR_line_MHz": 1.74}}}, "ground_state": {"method": "r²SCAN+U", "program": "dft", "energy_above_hull_meV_per_atom": 78, "magnetic_order": "antiferromagnetic", "kind_of_order_is_decided_in_this_method": false}, "notes_on_the_results": {"notes": ["By Löwdin's projections, Co1's d orbitals hold 7.07 electrons, and dxy + dx²−y² − (dxz + dyz)/2 − dz² is −0.52, with z along the axis of Vzz; Co3's d orbitals hold 6.83 electrons, and dxy + dx²−y² − (dxz + dyz)/2 − dz² is +0.70, with z along the axis of Vzz; Co4's d orbitals hold 6.85 electrons, and dxy + dx²−y² − (dxz + dyz)/2 − dz² is +0.66, with z along the axis of Vzz. These counts move charge from anions to cations, so they compare only between sites with like neighbours, and to about 0.03 electron. A positive imbalance makes Vzz more positive, but uneven p orbitals, which aren't counted, often outweigh it.", "The gradients are those of the magnetic state, whose order, uneven filling of the orbitals or slight distortion can give a site a gradient or an asymmetry that the structure's symmetry forbids. Where it makes a site's atoms differ, the largest is given. Vzz runs from −9.81 to −9.11 at O8. An NQR line leaves out the hyperfine field of that order, which would split it.", "Where the asymmetry is near 1, Vzz's sign and axis say little.", "The remaining notes are on the crystal's structure and ground state.", "The crystal's relaxation began in space group P2_1/m with 40 atoms in the primitive cell, and didn't keep that symmetry.", "The electrons with a U may settle in several states, and this is the lowest that a search found in this cell."]}, "run_times": {"this_property": ["r²SCAN+U single point with electric field gradients (80 atoms, 45 k-points, spin-polarised): 7.5 min on 16 vCPUs (AMD EPYC).", "r²SCAN+U single point (80 atoms, 45 k-points, spin-polarised): 9.8 min on 16 vCPUs (AMD EPYC).", "Together these used 4.6 vCPU-hours."]}}